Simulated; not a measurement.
{"formula": "Ga2TeS4", "space_group": "I4/m", "property": "point defect", "of": {"defect": "S vacancy"}, "method": {"name": "HSE06 supercell at one k-point, with the atoms held where r²SCAN+rVV10 left them after a search in PBEsol, and corrected for its size", "program": "VASP 6.6.1, with our DFT code for the band gap and the permittivities, and pydefect 0.10.1 for the correction", "known_error": "Seven anion vacancies' levels were 0.5 eV from measured ones on average."}, "notes": ["Charges from +2 to −4 were calculated, in a supercell of 56 atoms whose images lie 11.9 Å apart. There, at one mean-value k-point, away from Γ, VASP relaxed 21 defect structures with PBEsol, and then, with r²SCAN+rVV10, the best at each charge that the defect held. A relaxation stops, often at its first step in the second functional, once it is predicted to gain under 4 meV more in the first or 8 meV in the second, and that gain is counted. One that runs out of steps may have up to 50 meV left. The size correction (after Kumagai and Oba) uses a static permittivity of 8 to 21 by axis.", "VASP then ran HSE06 on seven of the defect's structures and on the perfect cell, with the atoms held. Those are the states that were stable in r²SCAN or might become so, and the hybrid hasn't tested any other charge. The valence-band top is the perfect cell's highest level, moved by r²SCAN's step from its k-point to the true top, and the gap of 2.6 eV is HSE06's by our DFT code. These values leave out spin–orbit coupling, which hardly changes the ground state's gap.", "Only the nearest neighbours are listed, so longer bonds may be left out.", "The remaining notes are on the crystal's structure and ground state.", "The gap in r²SCAN+rVV10 is typically 20 to 30% too narrow, by our tests."], "caution": "Some of these results are doubtful; see the notes after them.", "values": {"host_band_gap_eV": 2.59, "stable_charges": [2, 0, -1], "transition_levels": [{"charges": "+2/0", "above_valence_band_eV": 0.53, "below_conduction_band_eV": 2.06}, {"charges": "0/-1", "above_valence_band_eV": 1.04, "below_conduction_band_eV": 1.55}]}, "structure": {"cell": {"a": 7.246, "c": 6.138}, "sites": [["Ga", "4d", 0, 0.5, 0.25], ["Te", "2a", 0, 0, 0], ["S", "8h", 0.1662, 0.333, 0]], "relaxed_in": "r²SCAN+rVV10", "starting_structure": "a calculated one from the Alexandria database"}, "ground_state": {"method": "r²SCAN+rVV10", "program": "our DFT code", "energy_above_hull_meV_per_atom": 8, "magnetic_order": "none"}, "notes_on_the_results": {"notes": ["As the Fermi level rises through the gap, the defect's charge goes from +2 to 0, then −1. (+2/0) lies 0.53 eV above the valence-band top and 2.06 eV below the conduction-band bottom. It takes more than one electron at once (negative U), and there the charge +1 lies 0.80 eV higher. (0/−1) lies 1.04 eV above the valence-band top and 1.55 eV below the conduction-band bottom.", "Counting from the valence-band top, the study from r²SCAN+rVV10's energies, in the same gap, has (+2/0) at 0.40 eV; (0/−1) at 0.86 eV.", "At a charge of 0, one Te atom nearby moves 1.1 Å towards the site, and then has 2 S at 2.59 to 3.03 Å and 2 Ga at 2.78 Å. At a charge of −1, with one unpaired electron and 61% of the atoms' spin on one Te, one Te atom nearby moves 1.9 Å towards the site, and then has 2 Ga at 2.59 Å. At a charge of +2, one Ga atom nearby moves 1.1 Å away from the site, and then has 4 S at 2.23 to 2.58 Å, while one other Ga atom moves 1.1 Å away from the site.", "HSE06 often makes so wide a gap too narrow, by a few tenths of an eV or, in the widest, by over 2 eV, so levels may lie further from one edge or both than is given, and one just inside the true gap may be missed."]}, "run_times": {"this_property": ["Our DFT code, r²SCAN single point, 2 runs (7 atoms): 8 s (4×4×4 k-mesh) and 10 s (256 k-points) on 4 vCPUs (AMD EPYC).", "Our DFT code, r²SCAN single point with band energies, 4 runs (7 atoms, 4×4×4 k-mesh): from 7 s (bands at 36 k-points) to 12 s (bands at 79 k-points) on 4 vCPUs (AMD EPYC), summing to 35 s.", "Our DFT code, HSE06 single point with band energies (7 atoms, 4×4×4 k-mesh, bands at 4 k-points): 46 s on 16 vCPUs (AMD EPYC).", "Our DFT code, r²SCAN single point with band energies (7 atoms, 108 k-points, bands at 4 k-points): 7 s on 4 vCPUs (AMD EPYC).", "Our DFT code, r²SCAN DFPT Γ-point phonons, permittivity and Born charges with their ground state (7 atoms, 96 k-points, further k-points of its own for the field's response): 15 s on 16 vCPUs (AMD EPYC).", "pydefect, finite-size charge corrections, 30 runs: 2 to 4 s each on 4 vCPUs, summing to 70 s.", "Its runs, timed or not, include those on the perfect crystal, and the semilocal search for the defect's structures."]}}